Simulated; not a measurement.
{"series": "Guests making the same hops into vacancies of amorphous TaB₂, in which only the guest changes", "guest": "Ag", "host": "amorphous TaB₂", "what": "One Ag atom on a site of Ta, hopping into a vacancy of that site's element beside it. A real glass needn't diffuse by vacancies, which can close up, above all when it's warm.", "method": "Plane-wave PAW DFT in our DFT code, in neutral cells at the host's own lattice, with a Gaussian smearing of 0.1 eV and no vibrational terms. r²SCAN relaxed the atoms to about 0.025 eV/Å, and ran climbing-image elastic bands to 0.06, at the one k-point (¼, ¼, ¼) and without the program's default test that a top has only one unstable direction. Its energies are single points with a search for lower electronic states, on a shifted 2×2×2 mesh, with a smooth cutoff centred on 510 eV, and are extrapolated to no smearing. PBEsol and RPBE have the same structures, scaled to the host's volume in that functional, with no relaxation or search of their own, so a very low barrier can come out negative. They start from r²SCAN's state, or for a foreign guest from V to Ni afresh, with a moment on it.", "search": "The learned potential PET-MAD-S 1.6 tried 24 random vacancies, each with up to three of its nearest like atoms. 24 stayed open at both ends of a hop with a barrier, and each took its easiest such hop. r²SCAN ran 12 of them for the host's own atom, and these are among those that it confirmed. So they aren't a fair sample of all its sites, and probably favour that atom over a guest. A guest starts from that atom's band. The potential also relaxed three bowed paths for it, and r²SCAN ran the lowest that went another way, if that was about as low. Other neighbours' hops, and the vacancy's way back round the guest, weren't tried.", "definitions": "The substitution energy is that of exchanging a host atom for the guest, with both elements as reservoirs. It and the binding count from any lower state to which the host relaxed once its atom was put back (host_settled_by_eV). A vacancy's formation energy is against its own element too. The binding is positive where the guest makes the vacancy cheaper to form. The barrier is the path's top over its start. The activation over the host's own atom is the guest's barrier, less that atom's on the same hop and less the binding. An element's reference is its crystal, relaxed in each functional: face-centred cubic Ag; body-centred cubic Ta. A rate is (kT/h) exp(−barrier/kT), with that prefactor assumed, for a guest that is already at the start. It ignores the hop back, and so is no rate of diffusion. Neighbours lie within 0.45 Å of the sum of the two covalent radii. Charges and volumes are Bader's, and are null where the program warned of unstable basins at or beside the guest, and for Be, whose charges proved erratic. Moments are Hirshfeld's, and in a host that is otherwise no magnet a small one on the cell alone may be an artefact. atoms_near lists those within 3.6 Å of the guest, by their x, y and z from it in Å. band is at the one k-point, and gives each image's distance of the guest from its start in Å, and its energy in eV. Of the other bands, an unfinished one was usually stopped as too high, so its top is no saddle, and one to no well ends under 0.05 eV below its top. band's_warnings are the program's own codes. estimated_change_at_a_relaxed_volume_eV comes from the pressures and the bulk modulus, and isn't included in any value.", "lab_check": "This sort of host hasn't been checked. In metallic glasses, changes between guests in the main method's mean activation over the host's own atom missed those in measured activation energies of diffusion by 105% of their size.", "known_errors": "Sites differ, and one guest's barriers in one host scatter by a median 60% of their mean. A missed path leaves a barrier too high. Twice as many bowed paths from another seed moved 48 barriers by a mean of 0.000 eV (0.0% of their mean size). Going from the one k-point to the mesh moved 1309 barriers of voids and vacancies by a mean of 0.05 eV (5% of their mean size), and a 3×3×3 mesh then moved 16 voids' barriers by a mean of 0.02 eV (1% of their mean size). VASP's r²SCAN, on the same structures, differed from 23 barriers by a mean of 0.005 eV (0.5% of their mean size). The test of a top's order left 13 voids' barriers unchanged, 12 of them in metallic glasses. Three more, in trial cells of nitrides, gave no comparison, as the repeat found a lower start. No larger cell was tried.", "the_host": {"cells": "3 periodic cells with no surface, chosen from four or five for a low energy and no strong Bragg peak, though so small a cell can be partly ordered or demixed. Learned potentials quenched them from the melt (NEP89, under 1 GPa, at about 40 K/ps). The learned PET-MAD-S 1.6 annealed each briefly and kept whichever of 520 or more local disturbances, swaps of unlike atoms among them, lowered it, and r²SCAN relaxed it to about zero stress. Such a glass can still settle further, and a deposited film can be more porous, less pure or crystalline.", "atoms_in_a_cell": {"B": 80, "Ta": 40}, "in_r²SCAN_without_spin": {"density_g_cm3": 11.28, "one_cell's_rough_bulk_modulus_GPa": 250, "states_at_the_Fermi_level_per_eV_and_atom": 0.24, "mean_Bader_charges_e": {"B": -0.72, "Ta": 1.44}}}, "over_the_hops": {"on_Ta_sites": {"substitution_energy_eV": {"count": 4, "mean": {"r²SCAN": 3.33, "PBEsol": 3.27, "RPBE": 3.2}, "r²SCAN's_range": [3.23, 3.45], "r²SCAN's_standard_error": 0.05, "methods'_agreement_beyond_0.05_eV": {"on_each_member's_sign": {"agree": 4, "disagree": 0}, "on_each_pair's_order": {"agree": 4, "disagree": 0, "too_close_to_tell": 2}}}, "binding_to_the_vacancy_eV": {"count": 2, "mean": {"r²SCAN": 0.26, "PBEsol": 0.24, "RPBE": 0.25}, "r²SCAN's_range": [0.14, 0.38], "r²SCAN's_standard_error": 0.12, "methods'_agreement_beyond_0.05_eV": {"on_each_member's_sign": {"agree": 2, "disagree": 0}, "on_each_pair's_order": {"agree": 1, "disagree": 0}}}, "barrier_eV": {"count": 3, "mean": {"r²SCAN": 0.37, "PBEsol": 0.4, "RPBE": 0.36}, "r²SCAN's_range": [0.23, 0.6], "r²SCAN's_standard_error": 0.12, "methods'_agreement_beyond_0.05_eV": {"on_each_member's_sign": {"agree": 3, "disagree": 0}, "on_each_pair's_order": {"agree": 2, "disagree": 0, "too_close_to_tell": 1}}}, "activation_over_the_host's_own_atom_eV": {"count": 2, "mean": {"r²SCAN": -2.14, "PBEsol": -2.19, "RPBE": -2.07}, "r²SCAN's_range": [-2.34, -1.93], "r²SCAN's_standard_error": 0.21, "methods'_agreement_beyond_0.05_eV": {"on_each_member's_sign": {"agree": 2, "disagree": 0}, "on_each_pair's_order": {"agree": 1, "disagree": 0}}}}}, "hops": [{"hop": 1, "cell": 1, "between_sites_of": "Ta", "no_barrier": "From both sites the guest relaxed to within 1 Å of one place, so it makes no hop between them.", "no_binding": "The guest's places with and without the vacancy are 1.2 Å apart, so the difference between two sites might count as binding.", "doubts": ["At the start, the guest lies over 1 Å from its place in the hop of the host's own atom."], "substitution_energy_eV": {"r²SCAN": 3.45, "PBEsol": 3.47, "RPBE": 3.29}, "barrier_of_the_host's_own_atom_eV": {"r²SCAN": 1.9, "PBEsol": 2.16, "RPBE": 1.85}, "vacancy's_formation_energy_with_no_guest_eV": {"r²SCAN": 2.58, "PBEsol": 2.84, "RPBE": 2.42}, "in_r²SCAN": {"with_no_vacancy": {"distance_from_the_site_Å": 0.2, "neighbours": {"B": {"count": 7, "shortest_Å": 2.36, "mean_Å": 2.59}, "Ta": {"count": 7, "shortest_Å": 2.79, "mean_Å": 3.03}}, "charge_e": 0.12, "volume_Å³": 14.8, "moment_μB": 0.0}, "at_the_start": {"neighbours": {"B": {"count": 5, "shortest_Å": 2.23, "mean_Å": 2.34}, "Ta": {"count": 4, "shortest_Å": 2.86, "mean_Å": 2.99}}, "charge_e": 0.07, "volume_Å³": 16.8, "moment_μB": 0.0, "atoms_near": "B -0.86 2.05 0.06; B -0.39 -2.23 0.16; B 0.57 -1.69 1.48; B -1.66 -1.49 -0.90; B 0.88 2.30 0.43; B -2.50 1.21 0.12; Ta -1.85 0.47 -2.13; B 2.25 -1.44 1.10; Ta 1.43 0.30 2.50; B 2.34 1.75 -0.25; Ta 0.54 2.18 -1.90; B -2.11 -2.35 0.51; Ta 0.01 -2.10 -2.48; B 2.90 -1.63 -0.43; B -0.16 -1.42 3.03; B -2.13 2.54 -0.95; B 1.20 0.43 -3.28"}}}, {"hop": 2, "cell": 1, "between_sites_of": "Ta", "barrier_eV": {"r²SCAN": 0.6, "PBEsol": 0.6, "RPBE": 0.6}, "end_over_start_eV": {"r²SCAN": 0.44, "PBEsol": 0.37, "RPBE": 0.4}, "substitution_energy_eV": {"r²SCAN": 3.33, "PBEsol": 3.28, "RPBE": 3.2}, "binding_to_the_vacancy_eV": {"r²SCAN": 0.14, "PBEsol": 0.13, "RPBE": 0.13}, "activation_over_the_host's_own_atom_eV": {"r²SCAN": -1.93, "PBEsol": -2.02, "RPBE": -1.86}, "barrier_of_the_host's_own_atom_eV": {"r²SCAN": 2.4, "PBEsol": 2.49, "RPBE": 2.32}, "vacancy's_formation_energy_with_no_guest_eV": {"r²SCAN": 2.21, "PBEsol": 2.64, "RPBE": 2.1}, "log10_of_the_hop's_rate_per_s": {"100 °C": {"r²SCAN": 4.7, "PBEsol": 4.8, "RPBE": 4.8, "spread": 0.1}, "400 °C": {"r²SCAN": 8.6, "PBEsol": 8.6, "RPBE": 8.7, "spread": 0.1}}, "in_r²SCAN": {"with_no_vacancy": {"distance_from_the_site_Å": 0.5, "neighbours": {"B": {"count": 9, "shortest_Å": 2.21, "mean_Å": 2.48}, "Ta": {"count": 6, "shortest_Å": 2.93, "mean_Å": 3.06}}, "charge_e": 0.15, "volume_Å³": 13.9, "moment_μB": 0.0}, "at_the_start": {"neighbours": {"B": {"count": 9, "shortest_Å": 2.26, "mean_Å": 2.48}, "Ta": {"count": 5, "shortest_Å": 2.85, "mean_Å": 3.12}}, "charge_e": 0.21, "volume_Å³": 14.5, "moment_μB": 0.0, "atoms_near": "B -2.22 0.40 0.19; B 0.20 -2.10 -1.00; B 1.38 1.91 0.56; B 1.79 -1.36 -1.02; B 0.60 2.28 -0.83; B 1.31 0.99 1.89; B -1.93 -0.78 1.48; B 0.62 -0.36 2.50; B -0.52 -1.65 2.08; B 1.24 1.38 -2.11; Ta -1.41 1.73 -1.77; B 2.47 0.14 -1.72; Ta -1.99 -1.49 -1.73; Ta 0.52 -0.66 -2.97; B -1.12 -0.29 2.88; Ta 1.54 -2.35 1.42; B 2.83 1.12 1.06; B -2.54 2.02 0.39; Ta -1.56 -3.04 0.60"}, "at_the_top": {"neighbours": {"B": {"count": 8, "shortest_Å": 2.09, "mean_Å": 2.35}, "Ta": {"count": 3, "shortest_Å": 2.8, "mean_Å": 3.1}}, "charge_e": 0.24, "volume_Å³": 15.2, "moment_μB": 0.0, "atoms_near": "B -1.91 -0.62 -0.60; B 1.87 1.08 -0.12; B 1.79 0.11 1.24; B 0.99 1.42 -1.49; B -1.57 -1.70 0.77; B 1.04 -1.28 1.81; B -2.37 1.00 -0.41; B -0.76 -1.20 2.19; Ta -1.00 0.81 -2.49; B -0.14 -2.54 1.38; Ta 0.30 0.63 3.05; B 1.46 2.72 -0.57; B 1.57 0.48 -2.77; B 3.25 0.25 0.38; B -1.26 2.13 2.24; B 0.52 -2.93 -1.58; Ta -2.64 0.17 2.09; B 2.10 -2.23 -1.64; B -2.17 2.43 -1.39"}, "moving_most_across_the_top": "the guest", "at_the_end": {"neighbours": {"B": {"count": 6, "shortest_Å": 2.25, "mean_Å": 2.37}, "Ta": {"count": 5, "shortest_Å": 2.89, "mean_Å": 3.09}}, "charge_e": 0.23, "volume_Å³": 14.5, "moment_μB": 0.0}, "jump_Å": 2.27, "neighbours_left_behind": 9, "other_atoms_that_moved_over_1_Å": [], "band": [[0.0, 0.0], [0.4, 0.21], [0.9, 0.55], [1.2, 0.6], [1.5, 0.56], [1.7, 0.49], [2.0, 0.42], [2.3, 0.38]], "moved_with_spin": false, "rise_in_the_cell's_pressure_from_start_to_top_GPa": 0.34, "estimated_change_at_a_relaxed_volume_eV": {"barrier": 0.0}}}, {"hop": 3, "cell": 2, "between_sites_of": "Ta", "doubts": ["Some of these results are doubtful; see the notes after them."], "barrier_eV": {"r²SCAN": 0.23, "PBEsol": 0.25, "RPBE": 0.22}, "end_over_start_eV": {"r²SCAN": 0.21, "PBEsol": 0.24, "RPBE": 0.21}, "substitution_energy_eV": {"r²SCAN": 3.23, "PBEsol": 3.18, "RPBE": 3.12}, "binding_to_the_vacancy_eV": {"r²SCAN": 0.38, "PBEsol": 0.34, "RPBE": 0.36}, "activation_over_the_host's_own_atom_eV": {"r²SCAN": -2.34, "PBEsol": -2.36, "RPBE": -2.28}, "barrier_of_the_host's_own_atom_eV": {"r²SCAN": 2.2, "PBEsol": 2.27, "RPBE": 2.14}, "vacancy's_formation_energy_with_no_guest_eV": {"r²SCAN": 2.17, "PBEsol": 2.62, "RPBE": 2.06}, "log10_of_the_hop's_rate_per_s": {"100 °C": {"r²SCAN": 9.7, "PBEsol": 9.5, "RPBE": 9.9, "spread": 0.4}, "400 °C": {"r²SCAN": 11.4, "PBEsol": 11.3, "RPBE": 11.5, "spread": 0.2}}, "in_r²SCAN": {"with_no_vacancy": {"distance_from_the_site_Å": 0.4, "neighbours": {"B": {"count": 8, "shortest_Å": 2.12, "mean_Å": 2.48}, "Ta": {"count": 6, "shortest_Å": 2.81, "mean_Å": 3.03}}, "charge_e": 0.08, "volume_Å³": 14.3, "moment_μB": 0.0}, "at_the_start": {"neighbours": {"B": {"count": 8, "shortest_Å": 2.26, "mean_Å": 2.45}, "Ta": {"count": 4, "shortest_Å": 2.72, "mean_Å": 3.02}}, "charge_e": 0.16, "volume_Å³": 15.3, "moment_μB": 0.0, "atoms_near": "B -0.30 -1.70 1.46; B -1.78 0.08 -1.42; B 1.98 0.50 -1.10; B -0.46 1.39 1.93; B -1.11 -0.32 2.14; B 1.26 1.72 1.45; B 2.39 0.65 0.74; B 0.97 1.83 -1.73; Ta 0.39 -0.39 -2.66; B -1.60 -1.58 -1.89; Ta -2.36 -1.67 0.51; Ta 1.37 -0.26 2.64; B 2.38 -0.95 -1.95; B -0.26 -2.76 -1.73; B -1.60 2.55 1.30; B 0.28 3.28 -0.84; B 3.11 -0.79 1.21; Ta -1.29 2.30 -2.23; B -3.05 1.13 -1.18; B 0.91 -2.63 2.13"}, "at_the_top": {"neighbours": {"B": {"count": 7, "shortest_Å": 2.09, "mean_Å": 2.51}, "Ta": {"count": 4, "shortest_Å": 2.64, "mean_Å": 3.0}}, "charge_e": 0.16, "volume_Å³": 15.6, "moment_μB": 0.0, "atoms_near": "B -0.76 -0.88 1.74; B 1.56 1.34 -0.97; B 1.92 1.43 0.83; B -0.64 -1.93 -1.58; B -2.13 0.92 -1.26; Ta 0.00 0.47 -2.60; B -1.98 -0.73 -1.70; B 2.00 -0.11 -1.86; B -1.53 0.53 2.28; Ta -2.77 -0.83 0.68; Ta 0.93 0.59 2.76; B 0.51 -1.81 2.36; B 2.70 0.03 1.36; B 0.84 2.54 1.58; B -0.87 2.20 2.04; B 0.56 2.66 -1.59; B 2.08 -1.42 1.98; Ta -1.07 -3.08 0.96; B 3.05 -1.46 0.48; B 0.29 -3.31 -1.02; B 2.99 -1.45 -1.26"}, "moving_most_across_the_top": "the guest", "at_the_end": {"neighbours": {"B": {"count": 4, "shortest_Å": 2.09, "mean_Å": 2.33}, "Ta": {"count": 5, "shortest_Å": 2.68, "mean_Å": 3.09}}, "charge_e": 0.17, "volume_Å³": 15.4, "moment_μB": 0.0}, "jump_Å": 1.46, "neighbours_left_behind": 7, "other_atoms_that_moved_over_1_Å": [], "band": [[0.0, 0.0], [0.2, 0.02], [0.4, 0.09], [0.7, 0.18], [0.9, 0.21], [1.0, 0.21], [1.3, 0.18], [1.5, 0.17]], "moved_with_spin": false, "rise_in_the_cell's_pressure_from_start_to_top_GPa": 0.06, "estimated_change_at_a_relaxed_volume_eV": {"barrier": 0.0}}, "notes_on_the_results": {"doubts": ["The end lies under 0.05 eV below the top, on the band or in the single points, so the guest may fall straight back."]}}, {"hop": 4, "cell": 3, "between_sites_of": "Ta", "no_binding": "The guest's places with and without the vacancy are 1.4 Å apart, so the difference between two sites might count as binding.", "doubts": ["At the start, the guest lies over 1 Å from its place in the hop of the host's own atom."], "barrier_eV": {"r²SCAN": 0.27, "PBEsol": 0.33, "RPBE": 0.26}, "end_over_start_eV": {"r²SCAN": 0.19, "PBEsol": 0.17, "RPBE": 0.16}, "substitution_energy_eV": {"r²SCAN": 3.32, "PBEsol": 3.15, "RPBE": 3.2}, "barrier_of_the_host's_own_atom_eV": {"r²SCAN": 1.09, "PBEsol": 0.97, "RPBE": 1.02}, "vacancy's_formation_energy_with_no_guest_eV": {"r²SCAN": 2.67, "PBEsol": 2.96, "RPBE": 2.54}, "log10_of_the_hop's_rate_per_s": {"100 °C": {"r²SCAN": 9.2, "PBEsol": 8.4, "RPBE": 9.4, "spread": 1.0}, "400 °C": {"r²SCAN": 11.1, "PBEsol": 10.7, "RPBE": 11.2, "spread": 0.5}}, "in_r²SCAN": {"with_no_vacancy": {"distance_from_the_site_Å": 0.7, "neighbours": {"B": {"count": 8, "shortest_Å": 2.23, "mean_Å": 2.38}, "Ta": {"count": 5, "shortest_Å": 2.79, "mean_Å": 2.99}}, "charge_e": -0.07, "volume_Å³": 14.2, "moment_μB": 0.0}, "at_the_start": {"neighbours": {"B": {"count": 7, "shortest_Å": 2.27, "mean_Å": 2.48}, "Ta": {"count": 5, "shortest_Å": 2.92, "mean_Å": 3.12}}, "charge_e": 0.17, "volume_Å³": 15.9, "moment_μB": 0.0, "atoms_near": "B -0.38 0.62 2.15; B -1.47 1.43 -1.16; B 0.26 -1.84 -1.62; B 2.48 0.47 -0.14; B -1.47 -1.75 -1.14; B -1.82 -0.17 1.80; B -2.46 0.13 -0.90; B 1.16 1.57 2.12; B -0.24 1.85 -2.20; Ta 1.76 0.15 -2.33; Ta 1.90 -0.66 2.12; B 1.73 -2.47 -0.83; Ta -1.30 -0.15 -2.86; B 2.88 -1.28 -0.13; Ta -0.30 -3.25 0.24; Ta -2.64 1.84 0.83; B -2.32 -1.84 1.57; B 2.56 2.07 -1.08; B -2.39 -2.52 0.03; B 1.14 3.11 1.34"}, "at_the_top": {"neighbours": {"B": {"count": 6, "shortest_Å": 2.25, "mean_Å": 2.39}, "Ta": {"count": 6, "shortest_Å": 2.9, "mean_Å": 3.27}}, "charge_e": 0.18, "volume_Å³": 16.0, "moment_μB": 0.0, "atoms_near": "B -1.82 0.46 -1.24; B -0.75 -0.39 2.09; B 2.23 -0.48 -0.22; B 0.80 0.66 2.09; B -0.58 0.88 -2.27; B 0.83 2.23 1.35; B 2.29 1.12 -1.16; Ta 1.42 -0.84 -2.39; Ta 1.54 -1.63 2.07; B -2.22 -1.11 1.78; B -2.77 -0.86 -0.97; Ta -2.96 0.86 0.77; B -0.62 2.99 0.97; B -0.11 -2.76 -1.70; Ta 2.95 1.23 1.06; B 2.54 -2.22 -0.20; B -1.79 -2.64 -1.20; Ta -1.62 -1.11 -2.93; B 0.10 -0.25 3.55; Ta -1.89 2.72 -1.33"}, "moving_most_across_the_top": "the guest", "at_the_end": {"neighbours": {"B": {"count": 8, "shortest_Å": 2.29, "mean_Å": 2.42}, "Ta": {"count": 6, "shortest_Å": 3.02, "mean_Å": 3.12}}, "charge_e": 0.13, "volume_Å³": 15.4, "moment_μB": 0.0}, "jump_Å": 1.88, "neighbours_left_behind": 7, "other_atoms_that_moved_over_1_Å": [], "band": [[0.0, 0.0], [0.3, 0.07], [0.5, 0.19], [1.0, 0.29], [1.2, 0.27], [1.4, 0.22], [1.7, 0.16], [1.9, 0.12]], "moved_with_spin": false, "rise_in_the_cell's_pressure_from_start_to_top_GPa": 0.36, "estimated_change_at_a_relaxed_volume_eV": {"barrier": 0.01}}, "notes_on_the_results": {"doubts": ["At the end, a host atom lies over 1 Å from its place in the hop of the host's own atom."]}}], "run_times": ["r²SCAN relaxations and elastic bands in our DFT code, for a hop into a vacancy, 4 runs (119 atoms): 23 to 34 s each on one H200.", "searches for lower electronic states, and single points in r²SCAN, PBEsol and RPBE, in our DFT code, 7 runs (119 to 120 atoms): 27 to 85 s each on one H200.", "a search for paths on the learned potential PET-MAD-S 1.6, 4 runs (119 atoms): 242 to 538 s each on 4 vCPUs (AMD EPYC).", "r²SCAN relaxations and elastic bands in our DFT code, for a hop into a vacancy, 4 runs (119 atoms): 17 to 55 s each on one H100.", "searches for lower electronic states, and single points in r²SCAN, PBEsol and RPBE, in our DFT code, 8 runs (119 to 120 atoms): 27 to 90 s each on one H100.", "r²SCAN relaxations in our DFT code, of a guest on the host's site, 4 runs (120 atoms): 97 to 311 s each on 8 vCPUs (AMD EPYC, AMD EPYC 9755, Intel Xeon).", "r²SCAN relaxation of an element's crystal in our DFT code, 2 runs (1 atoms): 8 to 11 s each on 8 vCPUs (AMD EPYC).", "PBEsol relaxation of an element's crystal in our DFT code, 2 runs (1 atoms): 6 to 8 s each on 8 vCPUs (AMD EPYC).", "RPBE relaxation of an element's crystal in our DFT code, 2 runs (1 atoms): 7 to 9 s each on 8 vCPUs (AMD EPYC)."]}